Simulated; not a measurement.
{"formula": "PtZn2Ge", "space_group": "P6_3/mmc", "property": "relaxed structure and formation energy", "method": {"name": "r²SCAN", "program": "dft", "known_error": "On alloys and other crystals with few anions or none in our tests, it missed measured formation enthalpies by 0.05 eV per atom and volumes by 1.5% on average. Its competing phases and elements may have used any of our builds. Put on one zero, their energies agreed within 0.13 meV per atom in nine of ten, but about one magnetic run in fifty ended in another state."}, "notes": ["A learned potential took the relaxation's first steps, and DFT finished it. No distortion of lower symmetry was looked for, except any that an order of spins or orbitals brings, so the crystal may be unstable against one.", "The values with spin–orbit coupling rest on a further run, with no atom moved. All the others leave it out.", "The hull is built from a list of measured and predicted phases of these elements, in the same method. Most of those were relaxed by a learned potential and then loosely by DFT, which in a few left the potential's cell as it was.", "In our tests the cohesive energies of 22 transition metals missed by 0.4 eV per atom on average, and a compound carries its elements' errors in proportion.", "The states at the Fermi level are averaged over about 0.1 eV.", "The formation energy is relative to fcc Pt, hcp Zn and diamond Ge.", "Our list of phases has no other structure of this formula, so none was compared."], "values": {"formation_energy_eV_per_atom": -0.27, "energy_above_hull_meV_per_atom": 114, "cohesive_energy_eV_per_atom": 3.4, "band_gap_eV": 0.0, "states_at_fermi_level_per_eV_per_atom": 0.17, "unenhanced_sommerfeld_coefficient_mJ_per_K2_per_mol_of_atoms": 0.41, "density_g_per_cm3": 10.42, "volume_Å3_per_atom": 15.87, "magnetic_order": "none", "formation_energy_with_spin_orbit_eV_per_atom": -0.261, "band_gap_with_spin_orbit_eV": 0.0, "states_at_fermi_level_with_spin_orbit_per_eV_per_atom": 0.19, "dimensions_of_bonding": 3, "is_polar": false, "nearest_neighbours_Å": {"Pt–Ge": 2.48, "Pt–Zn": 2.61}, "neighbours": {"Pt": "3 Ge at 2.48 Å and 8 Zn (2 at 2.61 and 6 at 2.83 Å)", "Zn": "4 Pt (1 at 2.61 and 3 at 2.83 Å), 4 Zn (1 at 2.74 and 3 at 2.77 Å) and 3 Ge at 2.83 Å", "Ge": "3 Pt at 2.48 Å and 6 Zn at 2.83 Å"}, "shortest_distances_of_other_pairs_Å": {"Ge–Ge": 3.98}, "lowest_mixture_of_other_formulas": [{"formula": "PtZn2", "space_group": "Cmcm", "share_of_atoms": 0.75, "formation_energy_eV_per_atom": -0.512, "structure_is_from": "Alexandria"}, {"formula": "Ge", "share_of_atoms": 0.25}], "energy_above_that_mixture_meV_per_atom": 114}, "structure": {"cell": {"a": 4.293, "c": 7.954}, "sites": [["Pt", "2c", "1/3", "2/3", 0.25], ["Zn", "4f", "1/3", "2/3", 0.5776], ["Ge", "2b", 0, 0, 0.25]], "relaxed_in": "r²SCAN", "before_relaxation": {"source": "a calculated one from the Alexandria database", "space_group": "P6_3/mmc", "cell": {"a": 4.349, "c": 8.022}, "sites": [["Pt", "2c", "1/3", "2/3", 0.25], ["Zn", "4f", "1/3", "2/3", 0.5774], ["Ge", "2b", 0, 0, 0.25]]}}, "notes_on_the_results": {"notes": ["No lower state came from starting with parallel spins."]}, "run_times": {"relaxation_and_ground_state": ["The learned potential PET-MAD, first guess at the structure, which DFT may not use (8 atoms): 17 s on 4 vCPUs (AMD EPYC).", "r²SCAN single point, 5 runs (8 atoms): from 7 s (81 k-points, spin-polarised) to 20 s (1,008 k-points) on 4 vCPUs (Intel Xeon), summing to 64 s.", "r²SCAN relaxation (8 atoms, 405 k-points, 6 steps): 12 s on 4 vCPUs (Intel Xeon).", "r²SCAN single point with band energies (8 atoms, 405 k-points, bands at 155 k-points): 20 s on 4 vCPUs (Intel Xeon).", "r²SCAN single point with density of states (8 atoms, 196 k-points, 1,568-point k-mesh for the density of states): 19 s on 4 vCPUs (Intel Xeon).", "r²SCAN+SOC single point with density of states (8 atoms, 196 k-points, 1,568-point k-mesh for the density of states): 14 s on 16 vCPUs (Intel Xeon).", "Together these used 13 vCPU-minutes."]}}